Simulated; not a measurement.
{"formula": "NaTb(SO4)2·H2O", "space_group": "P3_121", "property": "band gap", "method": {"name": "HSE06, without phonons or spin–orbit coupling", "program": "our DFT code"}, "notes": ["Real 4f levels can lie within the gap, and absorb light below it.", "The remaining notes are on the crystal's structure and ground state.", "Tb is calculated as trivalent, with its 4f electrons held in the core, so their moment and levels are left out. Its PAW file is pslibrary's, regenerated with an added f projector that was set by agreement with VASP."], "values": {"band_gap_eV": 7.87, "gap_type": "direct", "valence_top_at": "Γ", "conduction_bottom_at": "Γ", "least_direct_gap_eV": 7.87}, "structure": {"cell": {"a": 6.848, "c": 12.687}, "sites": [["Na", "3a", 0.4733, 0, "1/3"], ["Tb", "3b", 0.4369, 0, "5/6"], ["H", "6c", 0.0425, 0.9506, 0.5432], ["S", "6c", 0.014, 0.4567, 0.4074], ["O", "3b", 0.0878, 0, "5/6"], ["O", "6c", 0.126, 0.3846, 0.9947], ["O", "6c", 0.1274, 0.6209, 0.8503], ["O", "6c", 0.1332, 0.6485, 0.3339], ["O", "6c", 0.1725, 0.414, 0.4682]], "relaxed_in": "r²SCAN", "starting_structure": "a calculated one from the Materials Project"}, "ground_state": {"method": "r²SCAN", "program": "our DFT code", "energy_above_hull_meV_per_atom": 0, "band_gap_eV": 6.68, "magnetic_order_without_4f_moments": "none"}, "notes_on_the_results": {"notes": ["The remaining notes are on the crystal's structure and ground state.", "Tb's filled 4f level can really lie above the anions' bands, and narrow the gap greatly. Tb₂O₃'s measured optical gap is 3.8 eV (quoted by Gillen et al., arXiv:1208.0503), while in our test HSE06 gave 5.1 with Tb's 4f shell frozen."], "on_the_method": {"known_error": "In our tests on 19 crystals other than halides to which it gave over 6 eV, HSE06 missed the measured gap, mostly an edge of absorption, by 0.65 eV on average, and was usually too narrow."}}, "run_times": {"this_property": ["Our DFT code, HSE06 single point with band energies (45 atoms, 18 k-points, bands at 3 k-points): 5.5 min on 16 vCPUs (AMD EPYC)."]}}